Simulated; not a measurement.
{"material": "amorphous Ti₈₄Ga₁₆ oxide", "family": "optical oxide films and glasses", "design": {"base": "Ti", "second": "Ga", "second_percent": 16, "third": null, "third_percent": 0, "fourth": null, "fourth_percent": 0}, "nominal_atomic_percent": {"Ga": 5.48, "O": 65.75, "Ti": 28.77}, "method": "One cell of this glass, which learned potentials quenched from the melt and DFT then relaxed. One cell's values scatter about the glass's. Springs kept the hot anions from pairing. So fast a quench leaves more disorder than a real glass has, and the composition may really crystallise or unmix. VASP then calculated the cells in r²SCAN+rVV10 at one k-point, without spin. A cell counts as relaxed if no force is over 0.15 eV/Å. A learned potential proposes how the ions follow a strain or a field, and directions in which it slides are pinned. That can leave one cell's modulus a fifth too high. The moduli are Voigt's averages, an upper bound. Neighbours are counted within 1.32 times the cation's usual distance to its three nearest anions, and their means are over the cations. The mean bond length averages each kind of bond's median. The formation energy is from the elements' crystals and molecules, whose runs had their own cutoff and k-meshes, with no correction. The electrons' responses are plain r²SCAN's. The spectrum is of independent electrons on a finer mesh, with the empty bands raised by HSE06's shift. Tauc's line is fitted where α is 30,000 to 200,000 per cm, and no gap is given where it ends well below the cells' lowest transitions. The index is at 633 nm, from ε∞ in a finite field, with that spectrum's dispersion.", "check_against_measurements": {"summary": "Against measurements on dense films and bulk glasses of oxides and oxynitrides, this method's mean error, and its root-mean-square error in a change, were: density 1% low and 5% (45 cases); Young's modulus 18% low and 21% (29 cases); index 1% high and 3% (34 cases); dielectric constant κ 3% low and 37% (76 cases); Tauc gap 13% low and 23% (31 cases, and 1 with no value). Over amorphous materials of all sorts, they were 1% high and 2% for 50 bond lengths, and 1% high and 13% for 53 coordination numbers. No formation energy or thermal conductivity was compared.", "properties": {"density": {"bar": "met", "least_change_taken_as_resolved": "12%"}, "Young's modulus": {"bar": "missed, with an error in a change of 21% (23% among films), against a bar of 11% and 64% for predicting no change", "least_change_taken_as_resolved": "26%"}, "refractive index": {"bar": "missed, with an error in a change of 4.1% among films, against a bar of 3.5% and 19% for predicting no change", "least_change_taken_as_resolved": "7%"}, "dielectric constant κ": {"bar": "missed, with an error in a change of 37% (45% among films), against a bar of 15% and 90% for predicting no change", "least_change_taken_as_resolved": "57%"}, "Tauc gap": {"bar": "missed, with an error in a change of 23%, against a bar of 9% and 39% for predicting no change", "least_change_taken_as_resolved": "26%"}, "mean bond length": {"bar": "missed, with an error in a change of 2.7% among films, against a bar of 2% and 22% for predicting no change", "least_change_taken_as_resolved": "4%"}, "mean coordination number": {"bar": "missed, with an error in a change of 13% (15% among films), against a bar of 10% and 69% for predicting no change", "least_change_taken_as_resolved": "17%"}}}, "atoms_in_the_cell": {"Ga": 6, "O": 67, "Ti": 29}, "density_g_per_cm3": 4.053, "youngs_modulus_gpa": 117.131, "mean_coordination": 5.457, "mean_bond_length_angstrom": 1.93, "formation_energy_ev_per_atom": -3.089, "static_dielectric_constant": 29.659, "refractive_index": 2.323, "tauc_gap_ev": 4.114, "bulk_modulus_gpa": 101.569, "shear_modulus_gpa": 44.782, "electronic_dielectric_constant": 5.088, "hse06_gap_between_levels_at_gamma_ev": 4.161, "failures": [], "structure_from_the_learned_potential": {"cubic_cell_side_angstrom": 10.568, "positions_angstrom": {"Ga": [[6.932, 3.382, 0.646], [6.722, 1.864, 4.97], [10.534, 9.846, 0.705], [4.504, 6.882, 5.307], [9.71, 3.951, 10.461], [10.367, 6.778, 1.465]], "O": [[9.325, 7.722, 7.981], [0.473, 4.116, 6.177], [8.108, 3.427, 9.692], [1.154, 1.425, 7.628], [3.067, 9.147, 9.76], [0.592, 3.214, 2.609], [9.687, 10.272, 7.424], [2.545, 7.839, 4.951], [7.357, 3.272, 5.993], [6.414, 7.295, 8.97], [0.888, 6.767, 7.277], [9.079, 4.723, 4.234], [9.367, 2.271, 7.462], [3.901, 7.772, 7.599], [4.884, 8.77, 5.184], [1.146, 0.17, 1.767], [9.03, 0.199, 10.427], [10.319, 9.821, 5.017], [8.987, 6.593, 10.225], [10.395, 2.174, 4.671], [5.774, 0.577, 6.026], [3.51, 1.366, 9.219], [7.796, 8.56, 4.241], [7.181, 8.745, 6.851], [5.171, 2.257, 3.986], [1.595, 9.334, 7.024], [10.051, 7.459, 5.263], [0.104, 2.523, 9.682], [2.671, 10.543, 4.34], [2.671, 3.519, 0.217], [3.257, 5.65, 6.204], [6.574, 5.094, 3.537], [2.952, 3.829, 3.089], [1.178, 5.417, 4.163], [7.013, 8.781, 0.714], [6.231, 6.538, 5.982], [9.233, 9.782, 2.217], [4.074, 5.226, 8.685], [6.76, 1.416, 0.859], [8.691, 7.05, 2.243], [6.926, 1.585, 8.241], [8.063, 0.505, 5.324], [4.711, 2.746, 7.537], [0.474, 8.067, 0.269], [0.786, 10.396, 9.571], [5.445, 3.588, 9.92], [5.164, 4.298, 5.348], [8.669, 3.645, 1.482], [0.26, 5.108, 0.846], [10.307, 4.843, 8.751], [6.858, 5.01, 8.09], [2.903, 8.495, 2.1], [6.449, 10.513, 2.879], [5.566, 10.065, 8.974], [3.922, 0.783, 1.748], [6.617, 5.502, 0.556], [2.693, 2.779, 5.41], [4.422, 7.174, 10.488], [2.376, 6.105, 1.619], [3.656, 10.512, 7.157], [5.473, 3.399, 1.867], [1.88, 6.549, 9.525], [2.351, 3.809, 7.985], [4.075, 6.13, 3.656], [7.797, 2.227, 3.44], [8.551, 5.719, 6.427], [0.515, 7.68, 2.953]], "Ti": [[10.502, 8.65, 6.691], [3.75, 3.238, 9.341], [2.659, 10.297, 2.492], [9.924, 0.874, 8.967], [7.577, 10.349, 1.394], [2.255, 6.865, 3.412], [5.472, 1.466, 2.315], [10.167, 5.613, 5.475], [2.736, 6.387, 7.825], [9.515, 8.615, 3.709], [6.658, 9.489, 5.334], [5.728, 5.489, 9.43], [3.736, 3.804, 6.432], [7.678, 3.117, 7.913], [7.075, 5.005, 5.239], [3.099, 9.475, 5.678], [10.56, 6.633, 9.044], [2.28, 0.171, 8.475], [0.617, 3.252, 7.889], [9.704, 0.869, 5.841], [4.885, 4.23, 3.425], [9.227, 3.186, 3.186], [1.882, 4.258, 1.606], [4.769, 8.498, 9.114], [7.631, 7.026, 0.76], [1.362, 3.471, 4.388], [2.732, 7.658, 0.366], [5.23, 0.899, 7.801], [7.515, 7.031, 7.45]]}}, "structure_relaxed_by_dft": {"cubic_cell_side_angstrom": 10.565, "positions_angstrom": {"Ga": [[6.926, 3.386, 0.641], [6.718, 1.858, 4.963], [10.534, 9.846, 0.705], [4.504, 6.875, 5.33], [9.71, 3.946, 10.463], [10.349, 6.779, 1.48]], "O": [[9.334, 7.72, 7.977], [0.479, 4.118, 6.175], [8.105, 3.432, 9.677], [1.157, 1.416, 7.648], [3.068, 9.145, 9.752], [0.596, 3.226, 2.621], [9.688, 10.277, 7.408], [2.529, 7.841, 4.957], [7.351, 3.272, 5.996], [6.405, 7.287, 8.959], [0.881, 6.749, 7.26], [9.09, 4.727, 4.248], [9.376, 2.271, 7.448], [3.902, 7.763, 7.58], [4.884, 8.762, 5.185], [1.147, 0.176, 1.787], [9.019, 0.191, 10.422], [10.334, 9.831, 5.009], [8.985, 6.604, 10.225], [10.37, 2.185, 4.666], [5.771, 0.574, 6.017], [3.522, 1.36, 9.208], [7.794, 8.565, 4.242], [7.19, 8.746, 6.855], [5.165, 2.263, 3.974], [1.608, 9.33, 7.033], [10.03, 7.472, 5.272], [0.097, 2.51, 9.686], [2.691, 10.548, 4.348], [2.674, 3.518, 0.221], [3.246, 5.631, 6.204], [6.582, 5.087, 3.532], [2.95, 3.845, 3.091], [1.173, 5.431, 4.161], [6.986, 8.775, 0.712], [6.241, 6.537, 5.981], [9.225, 9.774, 2.21], [4.058, 5.215, 8.677], [6.763, 1.418, 0.858], [8.67, 7.039, 2.25], [6.948, 1.565, 8.219], [8.057, 0.489, 5.312], [4.729, 2.741, 7.528], [0.491, 8.061, 0.28], [0.775, 10.391, 9.57], [5.442, 3.587, 9.906], [5.159, 4.301, 5.339], [8.666, 3.65, 1.482], [0.267, 5.111, 0.849], [10.313, 4.836, 8.752], [6.847, 5.01, 8.073], [2.913, 8.491, 2.099], [6.448, 10.514, 2.875], [5.583, 10.059, 8.98], [3.92, 0.772, 1.741], [6.616, 5.501, 0.548], [2.682, 2.766, 5.41], [4.418, 7.167, 10.474], [2.383, 6.111, 1.619], [3.678, 10.484, 7.173], [5.459, 3.4, 1.859], [1.877, 6.551, 9.513], [2.354, 3.776, 7.976], [4.075, 6.143, 3.664], [7.795, 2.231, 3.442], [8.555, 5.709, 6.435], [0.51, 7.693, 2.962]], "Ti": [[10.508, 8.653, 6.691], [3.735, 3.233, 9.338], [2.662, 10.29, 2.504], [9.909, 0.869, 8.958], [7.571, 10.343, 1.386], [2.263, 6.882, 3.41], [5.468, 1.463, 2.312], [10.176, 5.626, 5.495], [2.724, 6.386, 7.817], [9.52, 8.629, 3.723], [6.659, 9.485, 5.334], [5.716, 5.485, 9.419], [3.737, 3.786, 6.42], [7.668, 3.119, 7.906], [7.081, 4.999, 5.242], [3.114, 9.474, 5.682], [10.546, 6.632, 9.055], [2.285, 0.151, 8.481], [0.606, 3.238, 7.885], [9.694, 0.875, 5.823], [4.892, 4.243, 3.417], [9.221, 3.2, 3.189], [1.883, 4.267, 1.611], [4.765, 8.506, 9.102], [7.614, 7.032, 0.766], [1.359, 3.484, 4.388], [2.728, 7.649, 0.365], [5.238, 0.903, 7.801], [7.514, 7.032, 7.449]]}}, "run_times": ["melt and quench on the learned potential PET-MAD-S 1.6 (with VASP's single points, to correct its pressure), 6 runs (97 to 102 atoms): 6,179 to 6,649 s each on 4 vCPUs (AMD EPYC).", "r²SCAN+rVV10 relaxation in VASP, 6 runs (97 to 102 atoms): 513 to 5,658 s each on 16 vCPUs (AMD EPYC, Intel Xeon).", "r²SCAN response to a field in VASP, 4 runs (97 to 102 atoms): 791 to 1,255 s each on 16 vCPUs (AMD EPYC, Intel Xeon).", "r²SCAN+rVV10 force constants in VASP, 4 runs (97 to 102 atoms): 527 to 2,690 s each on 16 vCPUs (AMD EPYC, Intel Xeon).", "r²SCAN+rVV10 elastic constants in VASP, 6 runs (97 to 102 atoms): 1,153 to 4,804 s each on 16 vCPUs (AMD EPYC, Intel Xeon).", "HSE06 levels in VASP, 4 runs (97 to 102 atoms): 161 to 272 s each on 16 vCPUs (AMD EPYC, Intel Xeon).", "r²SCAN optical spectrum in VASP, 4 runs (97 to 102 atoms): 469 to 537 s each on 16 vCPUs (AMD EPYC)."]}